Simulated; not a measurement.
{"fragment": "NH2NH", "formula": "H3N2", "covered_by": "N(CH3)2*, 3 in the cell, or 2.7 a nm²", "face": "Mo(110)", "about": "Part of a network of reactions for the thermal atomic layer deposition of Mo on itself. The slab was cut from the crystal at rev-vdW-DF2's lattice (a = 3.149 Å), and is 6.7 Å thick, with its lowest 50% of atoms held. In rev-vdW-DF2's tests of this slab with Cl, CO and an adatom, a finer k-mesh than the energies' moved an energy of adsorption by up to 0.03 eV (1.5%), a wider cell (where the site was the same) by 0.02 eV (0.8%), and more held layers by 0.02 eV (0.9%), where the percentages are of those energies' mean size. ", "method": "Plane-wave PAW DFT in our DFT code. rev-vdW-DF2 made the structures and vibrations, from starts that learned potentials proposed, and r²SCAN+rVV10, optB88-vdW and RPBE are single points on those structures. optB88-vdW is close kin to rev-vdW-DF2, so their agreement shows little. RPBE has no dispersion, so it binds large fragments too weakly, to the slab and to each other. A star marks what is adsorbed. Energies are electronic, with no zero-point energy unless they say so. PET-MAD ran with D3 dispersion. The slab is Mo64, with its lowest 32 atoms held, in a cell of 1.12 nm² by 22.5 Å, with a dipole correction. Its k-mesh is 2×2 shifted for structures and 3×3 for energies, which are extrapolated from a Gaussian smearing of 0.2 eV. Each energy had a search for lower electronic states. rev-vdW-DF2's also tested for a magnet, and the other methods have spin only where it found one. In a bond or a structure the slab's atoms are marked (s) and the layer's (l), and z is from the slab's highest atom under the layer alone. Atoms count as bonded within 1.22 times the sum of their covalent radii plus 0.1 Å, and hollows of different stacking aren't told apart. Wavenumbers are with the slab held still, so by the reduced mass the stretch of a bond to one of its atoms is too low, by up to about half where that atom is much the lighter. The layer is held still too, so the stretch of a heavy atom's bond to one of its light atoms can be several times too low. The layer's copies are spectators, and whatever the equation names is added to them. Every structure has that same count, which stay whole on the slab but are arranged anew, and its energy is taken against the layer alone, as its own search arranged it, which needn't be the lowest way. What is added can squeeze the spectators into the rest of a small cell, which can cost more than on a wide face at this coverage. Only a metal atom that is added, bare or in a complex, may bond to spectators, and not if one of its ligands is their like. Any other bond to one counts as another species, and so as another step. Whether such a layer would form, or last at a process's temperature, isn't tested here.", "the_layer_alone_in_rev-vdW-DF2": {"copies_by_their_bonds": {"N to 2 Mo": 3}}, "known_errors": ["Against 9 binding energies of H, O and small molecules on Ru, Rh and Ir, derived from measurements, the mean absolute error was 0.33 eV (29% of the mean size) in rev-vdW-DF2, 0.49 (43%) in r²SCAN+rVV10, 0.33 (29%) in optB88-vdW and 0.29 (25%) in RPBE. In rev-vdW-DF2, all of them were too strong. RPBE's error is mostly that of NH₃ and two alkanes, which it binds too weakly or not at all. In rev-vdW-DF2, 7 differences between them of over 0.2 eV (0.61 on average) were 25% off, and 100% had the right sign. So rev-vdW-DF2 missed our pass mark (0.2 eV and 25%, with differences under 50% off and 85% right in sign). Trends between faces are barely tested. No measured case had a halogen, a precursor or a large ligand, or was on Mo or a compound.", "That check is of clean faces. Among spectators only two values were checked, water's binding among O on Ru and CO's barrier to burning among O on Rh (with 0.44 of a layer, against the measured 0.5), and the mean absolute error was 0.18 eV (20% of the mean size) in rev-vdW-DF2, 0.33 (37%) in r²SCAN+rVV10, 0.18 (21%) in optB88-vdW and 0.27 (30%) in RPBE. These are too few for a pass.", "A lower arrangement may exist. A fragment that is no step's reactant has seldom had such a start.", "Of 161 random states and tops on covered faces, a search twice as long from another seed found one lower by over 0.1 eV for 29 (18%), by 1.12 eV at most, and only a higher one for 25. It found one for 1 of the 2 that had none.", "In 14 random cases with no spin in the narrower cells, VASP's r²SCAN+rVV10 gave the saddles' heights over their two ends within 0.008 eV of this program's on average (1.0% of their mean size), and 0.04 eV at worst."], "search": "The learned potential PET-MAD relaxed 72 starts, and then 32 changes to the lowest. Another learned potential relaxed the lowest again. DFT relaxed 3 of the proposed structures.", "reaction": "2 NH3(g) → NH2NH* + 1.5 H2(g)", "its_energy_eV": {"covered": {"rev-vdW-DF2": -0.15, "r²SCAN+rVV10": -0.11, "optB88-vdW": -0.19, "RPBE": 0.86, "range": "1.05 eV, 321% of their mean size (0.08 eV without RPBE)", "signs": "differ, but only by RPBE's"}, "clean": {"rev-vdW-DF2": -0.38, "r²SCAN+rVV10": -0.35, "optB88-vdW": -0.4, "RPBE": 0.56}}, "rise_from_the_clean_face_eV": {"rev-vdW-DF2": 0.23, "r²SCAN+rVV10": 0.24, "optB88-vdW": 0.21, "RPBE": 0.3, "range": "0.09 eV, 37% of their mean size (0.03 eV without RPBE)", "signs": "agree"}, "in_rev-vdW-DF2": {"bonded": "N to 2 Mo; N to 1 Mo", "bonded_on_the_clean_face": "N to 2 Mo; N to 1 Mo", "bonds_to_the_slab_Å": {"N1–Mo(s)": [2.15, 2.2], "N3–Mo(s)": [2.29]}, "own_bonds_Å": {"N1–H2": 1.03, "N1–N3": 1.46, "N3–H4": 1.03, "N3–H5": 1.03}, "bader_charge_e": -0.54, "bader_charges_e": {"N1": -0.84, "H2": 0.34, "N3": -0.74, "H4": 0.35, "H5": 0.35}, "work_function_eV": {"the_layer_alone": 3.48, "with_it": 3.06}, "wavenumbers_cm-1": "172 209 345 362 464 557 675 862 1045 1189 1291 1526 3231 3290 3323", "to_the_nearest_spectators_Å": ["H5–H(l) 2.07", "H4–H(l) 2.60", "H2–H(l) 3.11"], "structure_Å": "N1 0.00 0.00 1.61; H2 -0.02 0.63 2.42; N3 -0.20 -1.38 2.04; H4 -1.07 -1.45 2.59; H5 0.59 -1.71 2.60; Mo(s) -1.28 0.41 -0.07; Mo(s) 1.46 0.23 -0.02; Mo(s) -0.32 -2.29 -0.06; H(l) 1.51 -3.37 3.44; H(l) -2.38 -3.63 3.17; H(l) -2.54 2.43 2.13"}, "run_times": ["a search for a fragment's layers with the learned potential PET-MAD (136 atoms): 2,316 s on 16 vCPUs (AMD EPYC).", "anneals by molecular dynamics, and relaxations with a learned potential, and not DFT (91 atoms): 99 s on one shared H100.", "relaxations with a learned potential, and not DFT, 2 runs (91 to 96 atoms): 1 to 2 s each on one shared H100.", "rev-vdW-DF2 relaxation of a slab in our DFT code, 7 runs (91 to 96 atoms): 76 to 172 s each on 16 vCPUs (AMD EPYC, Intel Xeon).", "rev-vdW-DF2 single point on a slab in our DFT code, with a search for lower electronic states, 4 runs (91 to 96 atoms): 29 to 574 s each on 16 vCPUs (AMD EPYC, Intel Xeon).", "a search for a fragment's poses with the learned potential PET-MAD (69 atoms): 88 s on 16 vCPUs (AMD EPYC).", "a search for a fragment's poses among spectators with the learned potential PET-MAD (96 atoms): 396 s on 16 vCPUs (AMD EPYC).", "r²SCAN+rVV10 single point on a slab in our DFT code, with a search for lower electronic states, 2 runs (91 to 96 atoms): 353 to 415 s each on 16 vCPUs (Intel Xeon).", "optB88-vdW single point on a slab in our DFT code, with a search for lower electronic states, 2 runs (91 to 96 atoms): 63 to 137 s each on 16 vCPUs (AMD EPYC, Intel Xeon).", "RPBE single point on a slab in our DFT code, with a search for lower electronic states, 2 runs (91 to 96 atoms): 36 to 77 s each on 16 vCPUs (AMD EPYC, Intel Xeon).", "rev-vdW-DF2 force constants of an adsorbate by finite differences in our DFT code (96 atoms): 945 s on 16 vCPUs (Intel Xeon)."]}